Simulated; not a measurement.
{"material": "amorphous SiO₂/largely crystalline HfO₂ with an oxide layer of 75% Ge and 25% Zr", "family": "dipole layers between amorphous silica and largely crystalline hafnia", "design": {"dopant": "Zr", "codopant": "Ge", "share": 75}, "added_cations_1e14_per_cm2": {"Ge": 5.44, "Zr": 1.81}, "method": "Learned potentials made this structure. NEP89 quenched the two films, and PET-MAD relaxed them, and then, with every mass set to 25 u, melted the middle of the stack at 5000 K, held it at 3200 K for 4.5 ps, cooled it to 1400 K in 9 ps and then to 100 K, and relaxed it. r²SCAN at 500 eV (PAW, Γ point, dipole correction) then relaxed it for up to 12 steps, towards 0.12 eV/Å. Atoms tagged 0 stayed where the potentials put them, and those tagged 2 moved as one body. The undoped stacks' and crystalline oxides' values were calculated beforehand in the DFT code, with the same PAW files. A threshold shift is the vacuum step of a blank, which is the same stack with a layer of HfO₂, less this stack's.", "check_against_measurements": "This method missed its check: for six elements, differences between mean shifts were 0.32 V off, where 0.25 was allowed and predicting no change gives 0.44. That supports a large change's direction, and not its size. The other quantities are unchecked. No measured shift was compared for Ge. No measured shift was compared for Zr.", "limits": "There is no silicon channel, gate metal or fixed charge, and the layer was put at the interface by hand. The potentials have no explicit long-range electrostatics. PET-MAD's energies favour large dipoles more than r²SCAN's do, so it probably exaggerates differences between layers. The slab's free faces can set its gap. The melt's height is fixed by an assumed volume for each oxide, which the added thickness mostly repeats.", "note": "This is one small glass. Its step scatters from glass to glass by 0.6 to 1.2 V, depending on the layer, so only the mean of many is a prediction. A state's shares are as the DFT code divides it among the atoms, and another division would give other shares.", "zero_of_the_shifts": "The blank only adds HfO₂ to HfO₂, which should shift nothing, yet its vacuum step lies 0.26 ± 0.05 V from that of the stack with no layer, for an unknown cause. So the zero of these shifts is unsure by about that much, and those from the blank were mostly more negative than the measured ones. This layer's mean shift is negative from the blank and positive from the stack with no layer, so the calculation doesn't show which way it moves a threshold.", "threshold_shift_of_all_cells_V": {"mean": -0.076, "standard_error": 0.07, "cells": 124, "mean_from_the_stack_with_no_layer": 0.179}, "r2SCAN": {"vacuum_step_hafnia_less_silica_eV": -1.53, "slab_gap_eV": 4.09, "highest_filled_state_shares": {"Si": 0.0, "O": 0.93, "Hf": 0.06, "Ge": 0.0, "Zr": 0.0}, "lowest_empty_state_shares": {"Si": 0.02, "O": 0.52, "Hf": 0.07, "Ge": 0.24, "Zr": 0.15}, "threshold_shift_V": -0.387, "largest_force_left_eV_per_angstrom": 0.117, "dopants": {"Ge": {"effective_coordination_number": 4.17, "oxygen_bond_angstrom": 1.783, "share_of_its_oxygens_on_Si": 0.23, "share_of_its_oxygens_on_Hf": 0.55}, "Zr": {"effective_coordination_number": 5.64, "oxygen_bond_angstrom": 2.126, "share_of_its_oxygens_on_Si": 0.25, "share_of_its_oxygens_on_Hf": 0.42}}, "Si_O_Si_bridges": 43, "oxygens_on_one_Si": 10, "O_O_bonds": 0}, "structure_from_the_learned_potentials": {"cell_angstrom": [10.5, 10.5, 29.0], "elements": "Si Si O O Si O Si O O O O O Si O O O Si O O O O Si O O Si O O O O O Si O O O O O O Si O O Si O O O Si O O O O O O Si O Si O O O Si O Si Si O Si Si Si Si Si O Si O Si O O O O Hf O Hf O O Hf O O Hf Hf Hf O Hf Hf O Hf O O O O O O O O Hf Hf O O O Hf Hf O Hf O O O O O Hf O O Hf Hf O O O Hf O O O O O Hf O O O Hf Hf O O O O Hf Hf Hf O O O O Ge O O Ge O Ge O O Ge O O Ge O O O O O O Ge O O Zr Zr O", "tags": "111011001010100101001111001110011000111011100111001000000111101000000110222122221111121121111222212122212212221121122211112111211122212211212121111111111111111111111111", "positions_angstrom": [[9.772, 8.784, 11.077], [1.015, 3.498, 15.457], [9.232, 7.757, 9.969], [8.092, 8.083, 7.721], [0.234, 2.87, 9.044], [9.033, 10.206, 11.06], [3.524, 4.917, 7.747], [3.116, 3.634, 6.802], [3.163, 8.321, 10.172], [4.098, 6.416, 5.255], [2.696, 4.075, 11.671], [0.769, 2.7, 5.826], [1.981, 7.855, 11.157], [2.774, 8.664, 6.225], [2.64, 6.227, 7.388], [10.215, 1.913, 10.243], [5.498, 5.743, 5.887], [1.233, 1.906, 15.69], [1.29, 6.825, 5.299], [4.812, 10.078, 5.819], [5.49, 9.162, 10.339], [2.077, 4.827, 10.385], [8.385, 5.65, 11.507], [4.346, 10.128, 13.271], [6.309, 0.128, 6.013], [5.06, 5.32, 7.394], [9.705, 8.027, 12.529], [1.661, 6.338, 10.735], [3.282, 4.657, 9.307], [6.863, 2.955, 7.456], [2.055, 2.389, 6.782], [5.582, 1.95, 9.686], [9.562, 9.21, 15.303], [10.346, 6.828, 7.64], [1.585, 2.335, 8.34], [8.13, 5.674, 8.734], [2.908, 1.786, 13.038], [6.32, 2.536, 11.053], [3.567, 0.38, 10.828], [6.619, 6.899, 5.831], [2.921, 3.423, 13.122], [0.688, 4.234, 9.791], [6.196, 6.628, 10.313], [3.594, 10.123, 8.254], [2.75, 7.057, 5.994], [6.584, 4.068, 10.555], [5.3, 1.948, 12.149], [8.027, 1.348, 9.142], [6.418, 1.572, 5.254], [9.166, 7.465, 5.399], [7.774, 1.971, 11.552], [3.431, 10.082, 6.648], [10.021, 4.987, 5.889], [7.791, 7.989, 6.114], [2.642, 0.963, 6.284], [6.151, 4.342, 5.28], [6.517, 0.387, 7.598], [5.837, 7.861, 11.32], [0.842, 8.96, 10.791], [3.986, 9.67, 9.817], [4.065, 0.883, 12.3], [9.66, 3.036, 7.809], [7.342, 5.482, 10.243], [9.029, 7.041, 8.56], [10.364, 6.546, 6.029], [6.956, 3.012, 5.823], [6.589, 1.735, 8.484], [8.534, 3.008, 5.427], [9.867, 3.431, 6.234], [4.399, 3.782, 13.745], [8.785, 1.208, 10.532], [7.341, 9.453, 5.561], [5.88, 7.49, 23.74], [8.272, 9.239, 21.733], [3.072, 0.49, 23.687], [2.728, 2.273, 19.701], [5.551, 2.24, 21.929], [9.689, 0.486, 22.218], [5.88, 0.491, 23.74], [3.023, 9.241, 21.73], [8.008, 9.341, 19.592], [6.553, 2.268, 17.931], [7.412, 7.219, 16.275], [5.46, 3.942, 18.219], [0.17, 0.604, 18.498], [7.024, 9.239, 23.317], [2.14, 4.236, 16.438], [7.962, 2.159, 19.494], [4.438, 7.49, 22.213], [9.41, 3.871, 20.049], [2.963, 9.344, 19.565], [2.06, 9.383, 14.769], [1.922, 10.24, 17.625], [5.551, 5.739, 21.928], [3.022, 2.241, 21.731], [0.63, 0.487, 23.743], [3.022, 5.743, 21.731], [9.668, 9.216, 18.205], [8.32, 3.991, 23.692], [7.655, 5.789, 19.585], [1.776, 5.737, 23.318], [5.88, 3.991, 23.742], [0.301, 9.239, 21.93], [9.813, 7.122, 16.943], [7.025, 5.739, 23.318], [1.775, 2.238, 23.318], [4.689, 7.486, 12.396], [7.025, 2.239, 23.318], [0.63, 3.988, 23.746], [3.071, 3.99, 23.686], [4.143, 4.24, 19.893], [3.909, 7.483, 20.148], [8.272, 2.241, 21.734], [5.69, 7.76, 17.448], [1.061, 2.548, 18.413], [3.072, 7.49, 23.689], [9.688, 7.488, 22.218], [4.439, 3.991, 22.214], [1.558, 6.848, 15.447], [0.838, 5.628, 18.53], [4.143, 0.614, 19.99], [2.825, 5.866, 19.613], [0.3, 5.738, 21.931], [3.558, 6.168, 17.658], [6.806, 3.92, 19.793], [9.408, 7.241, 19.938], [0.3, 2.238, 21.933], [2.552, 0.429, 15.89], [1.709, 4.074, 20.233], [4.576, 9.229, 18.33], [0.632, 7.488, 23.743], [1.777, 9.237, 23.317], [9.688, 3.988, 22.219], [1.566, 7.854, 19.192], [8.321, 7.49, 23.693], [8.321, 0.488, 23.691], [10.021, 4.09, 15.672], [5.239, 0.717, 18.103], [4.44, 0.491, 22.215], [3.834, 8.348, 13.992], [5.55, 9.241, 21.927], [9.409, 0.465, 20.138], [8.272, 5.742, 21.733], [6.951, 5.537, 13.97], [0.019, 7.32, 18.553], [7.227, 9.357, 17.488], [1.626, 3.876, 13.982], [8.204, 6.733, 12.89], [8.513, 5.114, 17.919], [8.634, 8.542, 16.617], [4.799, 8.23, 15.742], [9.26, 6.488, 14.32], [2.765, 5.832, 16.129], [9.175, 1.798, 18.004], [6.904, 7.717, 19.572], [5.401, 4.938, 14.594], [5.98, 5.893, 18.334], [7.16, 8.051, 12.297], [6.824, 0.425, 19.645], [2.055, 7.867, 12.799], [6.124, 4.412, 16.122], [3.998, 2.401, 18.145], [0.35, 4.02, 19.091], [3.999, 6.034, 14.847], [4.44, 0.62, 16.282], [0.426, 8.028, 14.331], [8.39, 5.339, 15.946], [1.616, 0.516, 19.968]]}, "structure_after_r2SCAN": {"cell_angstrom": [10.5, 10.5, 29.0], "elements": "Si Si O O Si O Si O O O O O Si O O O Si O O O O Si O O Si O O O O O Si O O O O O O Si O O Si O O O Si O O O O O O Si O Si O O O Si O Si Si O Si Si Si Si Si O Si O Si O O O O Hf O Hf O O Hf O O Hf Hf Hf O Hf Hf O Hf O O O O O O O O Hf Hf O O O Hf Hf O Hf O O O O O Hf O O Hf Hf O O O Hf O O O O O Hf O O O Hf Hf O O O O Hf Hf Hf O O O O Ge O O Ge O Ge O O Ge O O Ge O O O O O O Ge O O Zr Zr O", "tags": "111011001010100101001111001110011000111011100111001000000111101000000110222122221111121121111222212122212212221121122211112111211122212211212121111111111111111111111111", "positions_angstrom": [[9.782, 8.936, 10.921], [0.637, 3.881, 15.248], [9.193, 7.839, 9.923], [8.092, 8.083, 7.721], [0.242, 2.933, 9.022], [9.06, 10.35, 11.008], [3.524, 4.917, 7.747], [3.116, 3.634, 6.802], [3.196, 8.417, 10.171], [4.098, 6.416, 5.255], [2.586, 4.117, 11.576], [0.769, 2.7, 5.826], [1.93, 7.979, 11.042], [2.774, 8.664, 6.225], [2.64, 6.227, 7.388], [10.188, 2.089, 10.288], [5.498, 5.743, 5.887], [0.816, 2.316, 15.748], [1.29, 6.825, 5.299], [4.812, 10.078, 5.819], [5.481, 9.342, 10.295], [2.043, 4.929, 10.299], [8.374, 5.796, 11.442], [4.309, 10.336, 13.249], [6.309, 0.128, 6.013], [5.06, 5.32, 7.394], [9.728, 8.197, 12.371], [1.658, 6.44, 10.664], [3.302, 4.696, 9.308], [6.863, 2.955, 7.456], [2.055, 2.389, 6.782], [5.577, 2.007, 9.671], [9.319, 9.893, 14.7], [10.346, 6.828, 7.64], [1.585, 2.335, 8.34], [8.13, 5.674, 8.734], [2.839, 1.941, 13.114], [6.262, 2.662, 11.026], [3.51, 0.519, 10.82], [6.619, 6.899, 5.831], [2.762, 3.597, 13.065], [0.678, 4.364, 9.642], [6.163, 6.762, 10.309], [3.594, 10.123, 8.254], [2.75, 7.057, 5.994], [6.516, 4.196, 10.563], [5.184, 2.186, 12.122], [8.03, 1.402, 9.136], [6.418, 1.572, 5.254], [9.166, 7.465, 5.399], [7.705, 2.079, 11.533], [3.431, 10.082, 6.648], [10.021, 4.987, 5.889], [7.791, 7.989, 6.114], [2.642, 0.963, 6.284], [6.151, 4.342, 5.28], [6.517, 0.387, 7.598], [5.8, 8.043, 11.276], [0.831, 9.069, 10.534], [3.966, 9.793, 9.822], [4.006, 1.063, 12.284], [9.66, 3.036, 7.809], [7.291, 5.589, 10.22], [9.029, 7.041, 8.56], [10.364, 6.546, 6.029], [6.956, 3.012, 5.823], [6.589, 1.735, 8.484], [8.534, 3.008, 5.427], [9.867, 3.431, 6.234], [4.184, 4.074, 13.722], [8.767, 1.352, 10.535], [7.341, 9.453, 5.561], [5.705, 8.447, 23.352], [8.097, 10.196, 21.345], [2.897, 1.446, 23.3], [2.511, 3.237, 19.336], [5.376, 3.196, 21.541], [9.514, 1.443, 21.83], [5.704, 1.447, 23.353], [2.848, 10.197, 21.343], [7.953, 10.287, 19.174], [6.328, 3.209, 17.653], [7.324, 7.926, 15.946], [5.211, 4.886, 17.998], [0.062, 1.558, 17.952], [6.848, 10.196, 22.93], [1.734, 4.768, 16.089], [7.798, 3.056, 19.113], [4.263, 8.446, 21.826], [9.226, 4.862, 19.693], [2.865, 10.266, 19.136], [1.838, 9.916, 14.44], [1.883, 10.891, 17.259], [5.376, 6.696, 21.54], [2.847, 3.197, 21.343], [0.455, 1.443, 23.356], [2.847, 6.7, 21.344], [9.652, 10.122, 17.842], [8.145, 4.947, 23.304], [7.58, 6.687, 19.228], [1.6, 6.693, 22.931], [5.704, 4.947, 23.354], [0.125, 10.195, 21.543], [9.925, 8.151, 16.435], [6.85, 6.696, 22.931], [1.6, 3.194, 22.93], [4.676, 7.726, 12.393], [6.849, 3.195, 22.931], [0.455, 4.944, 23.358], [2.895, 4.946, 23.299], [3.978, 5.081, 19.678], [3.808, 8.382, 19.724], [8.097, 3.197, 21.346], [5.695, 8.651, 17.202], [0.787, 3.522, 18.128], [2.897, 8.447, 23.302], [9.512, 8.444, 21.831], [4.264, 4.947, 21.826], [1.727, 7.54, 15.267], [0.714, 6.595, 18.084], [3.971, 1.571, 19.616], [2.615, 6.795, 19.28], [0.125, 6.694, 21.544], [3.444, 6.32, 17.431], [6.677, 4.869, 19.461], [9.32, 8.161, 19.513], [0.124, 3.194, 21.546], [2.405, 1.006, 15.467], [1.498, 5.063, 19.867], [4.557, 10.169, 18.008], [0.456, 8.444, 23.355], [1.601, 10.193, 22.93], [9.512, 4.944, 21.832], [1.501, 8.707, 18.878], [8.146, 8.446, 23.305], [8.146, 1.445, 23.303], [9.655, 4.488, 15.351], [5.027, 1.68, 17.74], [4.264, 1.448, 21.828], [3.598, 8.58, 13.9], [5.375, 10.197, 21.54], [9.278, 1.43, 19.723], [8.097, 6.698, 21.346], [6.803, 5.886, 13.686], [-0.054, 8.347, 18.133], [7.221, 10.184, 17.037], [1.354, 3.947, 13.775], [8.193, 7.012, 12.698], [8.544, 6.026, 17.574], [8.484, 9.293, 16.098], [4.473, 8.701, 15.68], [9.113, 6.878, 14.209], [2.618, 6.226, 15.898], [8.943, 2.668, 17.584], [6.838, 8.642, 19.195], [5.247, 5.346, 14.322], [5.912, 6.784, 17.969], [7.168, 8.323, 12.144], [6.688, 1.292, 19.195], [1.929, 8.097, 12.664], [5.988, 5.061, 15.895], [3.757, 3.337, 17.764], [0.139, 5.048, 18.703], [3.858, 6.414, 14.606], [4.232, 1.426, 15.922], [0.276, 8.529, 14.234], [8.095, 5.819, 15.667], [1.469, 1.448, 19.452]]}, "run_times": ["melt and quench of 2 cells with the learned potential PET-MAD, 64 runs (168 atoms): 2,061 to 5,232 s each on 4 vCPUs (AMD EPYC, Intel Xeon).", "r²SCAN relaxation, 128 runs (168 atoms): 105 to 713 s each on 16 vCPUs (AMD EPYC, Intel Xeon).", "HSE06 single point, 3 runs (168 atoms): 410 to 518 s each on 16 vCPUs (AMD EPYC)."]}